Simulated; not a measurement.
{"film": "amorphous In–Ga–Zn oxide (In:Ga:Zn = 2:1:1)", "defect": "one H in an oxygen vacancy", "method": "Plane-wave PAW DFT in VASP 6.6.1, with the potentials In_d, Ga_d_GW, Zn, O and H, at 450 eV, in a periodic amorphous cell of about 72 metal atoms, made self-consistent at the one k-point (¼, ¼, ¼). Each run begins with a rough one in PBEsol, which in a charged cell gives a BRMIX warning, as it starts from neutral atoms. Every run is a single point at a structure that r²SCAN relaxed in our DFT code, in a cell that a learned potential had quenched. A defect's structure is a minimum from a search about one site. It needn't be the lowest there, nor its charge the stable one. The cell has one defect for about 100 O, and a uniform background cancels any charge. Its O are matched to the perfect film's by the least movement, which also names any vacant site, and a distance from the defect is from the nearest of that site and its H. r²SCAN and LAK are meta-GGAs, and HSE06 is a screened hybrid. A shift is a core electron's binding energy, as XPS sees it, less its element's mean in the perfect cell. An initial-state shift has no hole, and is that of the depth of r²SCAN's 1s level, for the metals too. A shift with the hole comes from the cost in total energy of taking an electron from one atom's O 1s, In 3d, Ga 2p or Zn 2p shell and out of the cell, while the valence electrons relax, without spin, and the atoms and the other core electrons are held. That cost less the 1s level's depth is set against its mean over eight O, or two atoms of that metal, drawn at random from the perfect cell, and the difference is added to the initial-state shift. A defect's cell is aligned with the perfect one on the levels of the half of the atoms that lie furthest from the defect. The atoms described are any hydroxyl's O, the nearest metal to any H on metal and, where electrons are trapped, the nearby metal or pair of metals whose spheres gain most s electrons in r²SCAN. Beside an H, those must also match the metals that hold the electrons in our DFT code. If that leaves no O or no metal, the most changed one is added, which is that within 4 Å whose 1s level the defect moves most, up or down. In, Ga and Zn count as bonded to O within 2.65, 2.35 and 2.5 Å, and to H within 2.45, 2.2 and 2.25, and H to O within 1.3.", "film's_making": "The film is modelled by 8 cubic, periodic and stoichiometric cells of 171 atoms, with no surface and no hydrogen of their own. A learned potential cooled each from a melt, at 10 K/ps from 1,900 to 700 K, at no pressure. r²SCAN relaxed the cells to zero pressure, though a cube keeps a shear stress of about 1 GPa, and aged them: it put a vacancy (neutral, and +2) or a proton at each O, or a hydride beside each metal atom, relaxed, undid that and relaxed again, and kept any form that was over 0.04 eV lower with no O–O or metal–metal bond. A wider search can still find lower ones. A sputtered or ALD film isn't made so, and its structure may differ.", "known_errors": "An initial-state shift can have the wrong sign beside a defect: in our first 450 or so defects, r²SCAN's hole added 0.4 to 1.0 eV at a hydroxyl, and took 0.3 to 1.0 eV from a metal with trapped electrons, 0.2 ± 0.1 from a hydride's metal and 0.1 ± 0.2 from an O beside a vacancy. Beside a charged defect that was alone, with no free carriers, the shifts would be roughly 0.2 eV higher for each positive charge and lower for each negative one, which can be 100% of them, and that isn't added. The few drawn atoms leave the zero of the shifts with a hole unsure by about 0.04 eV, or 8% of a shift of 0.5 eV. In five defects' cells, a cutoff of 600 eV or four k-points moved r²SCAN's shifts by at most 0.01 eV, or 2% of their mean size. Between gases, such shifts were within about 5% of those of PySCF with all electrons, though each metal had only two or three gases. No larger cell was tried, and no second code has repeated a film.", "lab_check": "Against hydroxyls' measured O 1s shifts in eight crystalline hydroxides and oxyhydroxides, r²SCAN's were 14% (0.16 eV) off on average, mostly too small, which passes our bar of 25%. LAK's and HSE06's were 12% off. In amorphous InGaZnO₄, ZnGa₂O₄ and ZnAl₂O₄, seven separations of O 1s from a metal's line, less the same in that metal's own oxide, were 92% (0.23 eV) off in r²SCAN, which misses that bar, though the sources themselves scatter by 0.1 to 0.3 eV. The shifts of metal–metal bonds in GaSe and InSe had the right sign and were 33% too small, but are too few for a test. No shift at a vacancy or a hydride was checked.", "series": "XPS shifts: single H atoms in oxygen vacancies in amorphous In–Ga–Zn oxide (In:Ga:Zn = 2:1:1)", "cell": {"name": "cell 8, site 126", "atoms_with_no_defect": "In36 Ga18 Zn18 O99", "side_Å": 12.94, "film's_density_g/cm³": 6.1}, "charge": "−1", "hydrogen_is": "H on metal", "metals_about_the_vacant_site_in_the_perfect_film": "InGa2", "atoms_within_4_Å_of_the_defect_or_described_below,_by_their_numbers_in_this_cell,_xyz_in_Å": "the vacant site: -0.28 -0.35 0.03; H 170: 0.00 0.00 0.00; Ga 42: 0.48 0.74 -1.30; Ga 39: 0.52 -0.49 1.89; O 152: -1.28 -0.82 2.00; In 35: -2.37 -1.27 0.17; O 112: 1.00 -2.08 1.00; O 134: 0.67 1.33 2.07; O 148: 1.82 -0.49 -1.95; O 73: -0.77 0.45 -2.60; O 82: 1.24 2.35 -0.89; O 139: -1.48 2.47 -0.48; In 7: 2.00 -2.15 -0.72; In 0: 0.13 3.14 0.86; Zn 59: -0.07 -3.60 1.27; Zn 60: -1.95 0.70 2.93; O 118: 0.58 -3.13 -2.02; O 79: -3.63 -0.12 -1.15; Zn 69: -2.61 1.54 -1.99; In 22: 0.36 -1.55 -3.43; In 15: -1.65 -3.47 -1.49; O 137: 1.81 -1.14 3.16", "about_this_form": ["A wider search in r²SCAN has since found a lower form at this site and charge.", "In r²SCAN this form's highest filled level lies over the conduction edge or within 0.3 eV of it, so in a larger cell the band may take its electrons.", "Its H is bonded as at charge +1, and metals nearby trap the two further electrons. Except in Ga-rich films with no In, such forms nearly always lie over their site's form at +1 in HSE06, even with the Fermi level at the conduction edge."], "atoms": [{"line": "O 1s of atom 152", "is": "the most changed O within 4 Å", "neighbours_(and_how_many_O_each_metal_has)": "Ga at 1.83 Å (4 O), Zn at 1.90 Å (4 O), In at 2.18 Å (3 O)", "from_the_defect_Å": 2.27, "in_the_perfect_film": "Ga at 1.85 Å (5 O), Zn at 1.90 Å (4 O), In at 2.21 Å (6 O)", "moved_from_there_Å": 0.48, "initial-state_shift_in_r²SCAN_eV": -0.1, "of_which_the_change_from_the_perfect_film_eV": 0.35, "shift_with_the_hole_eV": {"r²SCAN": -0.21, "LAK": -0.24, "HSE06": -0.24}}, {"line": "Ga 2p of atom 42", "is": "the nearest metal to an H on metal", "neighbours": "O at 1.82, 1.83 and 1.93 Å; H at 1.57 Å; nearest metal In at 3.13 Å", "from_the_defect_Å": 1.57, "in_the_perfect_film": "O at 1.81, 1.82, 1.83 and 1.95 Å; nearest metal In at 3.08 Å", "moved_from_there_Å": 0.07, "initial-state_shift_in_r²SCAN_eV": -0.01, "of_which_the_change_from_the_perfect_film_eV": 0.19, "shift_with_the_hole_eV": {"r²SCAN": -0.23, "LAK": -0.22, "HSE06": -0.26}}, {"line": "In 3d of atom 35", "is": "a metal with a share of the trapped electrons", "neighbours": "O at 2.08, 2.15 and 2.18 Å; nearest metal In at 2.85 Å", "from_the_defect_Å": 2.3, "in_the_perfect_film": "O at 2.14, 2.14, 2.16, 2.21, 2.31 and 2.33 Å; nearest metal Zn at 2.98 Å", "moved_from_there_Å": 0.64, "s_electrons_gained_in_r²SCAN": 0.19, "initial-state_shift_in_r²SCAN_eV": 0.1, "of_which_the_change_from_the_perfect_film_eV": 0.02, "shift_with_the_hole_eV": {"r²SCAN": -0.53, "LAK": -0.56, "HSE06": -0.55}}, {"line": "In 3d of atom 15", "is": "a metal with a share of the trapped electrons", "neighbours": "O at 2.19, 2.25, 2.25, 2.31 and 2.32 Å; nearest metal In at 2.85 Å", "from_the_defect_Å": 3.73, "in_the_perfect_film": "O at 2.12, 2.12, 2.12, 2.18 and 2.20 Å; nearest metal Ga at 3.14 Å", "moved_from_there_Å": 0.24, "s_electrons_gained_in_r²SCAN": 0.08, "initial-state_shift_in_r²SCAN_eV": 0.12, "of_which_the_change_from_the_perfect_film_eV": -0.31, "shift_with_the_hole_eV": {"r²SCAN": -0.44, "LAK": -0.45, "HSE06": -0.49}}], "other_atoms_within_4_Å": {"columns": "the atom (and its neighbours), its distance from the defect in Å, its initial-state shift in r²SCAN, and the change in that from the perfect film, in eV", "rows": ["Ga 39 (4 O and 1 H, was 5 O) 2.02 0.13 0.42", "O 112 (InGaZn, was InGa2Zn) 2.36 0.25 0.11", "O 134 (InGaZn) 2.55 0.10 0.17", "O 148 (In2GaZn) 2.71 0.45 -0.05", "O 73 (In2GaZn) 2.75 -0.18 -0.01", "O 82 (InGa2) 2.80 0.00 0.03", "O 139 (In3Zn) 2.92 -0.34 -0.01", "In 7 (5 O) 3.00 0.30 -0.09", "In 0 (6 O) 3.26 0.12 0.11", "Zn 59 (4 O) 3.49 0.02 -0.30", "Zn 60 (4 O) 3.51 -0.36 -0.10", "O 118 (In4) 3.56 0.01 -0.25", "O 79 (InGaZn2) 3.56 0.03 -0.16", "Zn 69 (6 O) 3.62 -0.45 -0.07", "In 22 (7 O) 3.72 0.12 -0.02", "O 137 (InGa2Zn) 3.82 0.40 0.34"]}, "initial-state_shifts_in_r²SCAN_of_the_cell's_98_O": {"mean_change_from_the_perfect_film_of_the_10_within_4_Å_eV": 0.05, "greatest_eV": {"here": 1.07, "at_the_same_sites_in_the_perfect_film": 1.08}, "number_over_+0.8_eV": {"here": 3, "at_the_same_sites_in_the_perfect_film": 3}}, "rough_addition_to_the_shifts_beside_the_defect_if_it_were_alone,_with_no_background_or_free_carriers,_as_a_point_charge_in_the_film's_calculated_static_permittivity_eV": -0.19, "mean_seconds_for_one_hole_on_16_vCPUs,_with_the_last_two_starting_from_r²SCAN's_orbitals": {"the start in PBEsol": 210, "r²SCAN": 352, "LAK": 536, "HSE06": 2546}, "run_times": ["r²SCAN ground state, with core levels and field gradients, in VASP, 2 runs (171 atoms): 494 to 1,074 s each on 16 vCPUs (AMD EPYC, Intel Xeon).", "single points with a core hole in r²SCAN, then LAK, then HSE06, in VASP, 4 runs (171 atoms): 3,042 to 4,319 s each on 16 vCPUs (AMD EPYC, Intel Xeon).", "LAK ground state, with core levels and field gradients, in VASP (171 atoms): 960 s on 16 vCPUs (AMD EPYC).", "HSE06 ground state, with core levels and field gradients, in VASP (171 atoms): 4,570 s on 16 vCPUs (AMD EPYC)."]}